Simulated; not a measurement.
{"formula": "CdCl2", "space_group": "R-3m", "property": "an insulator's quasiparticle gap, as photoemission measures it", "method": {"name": "G₀W₀, starting from the crystal as relaxed in r²SCAN+rVV10", "program": "dft", "settings": {"start": "PBE"}, "as_run": ["G₀W₀ from PBE, by the DFT code, on the structure that r²SCAN+rVV10 relaxed in the DFT code, with the screening's full dependence on frequency and without spin–orbit coupling or phonons."], "by_quantity": ["band gap, least direct gap: G₀W₀ from PBE"], "in_general": "One step of many-body perturbation theory corrects a starting functional's band edges for screened exchange and correlation. Excitons, phonons and spin–orbit coupling, which usually lower absorption edges, are left out. Started from r²SCAN it averaged 0.1 eV above 24 simple solids' measured gaps, and started from HSE06 0.3, scattering by 0.2. From r²SCAN, shallow filled d levels left gaps too narrow, by 1.4 eV in CuCl and 0.5 in ZnO, probably partly because our basis is incomplete. The DFT code calculates the quasiparticle levels. Our own scripts extrapolate them in plane waves and k-points, interpolate the corrections onto the crystal's denser bands, and for heavy atoms may estimate spin–orbit coupling from its effect in r²SCAN.", "caveats": ["One step of GW depends on its start. From PBE it usually leaves gaps too narrow, most with shallow filled d levels, or where it more than doubles PBE's gap."]}, "notes": ["G₀W₀ from PBE, by the DFT code, on the structure that r²SCAN+rVV10 relaxed in the DFT code, with the screening's full dependence on frequency and without spin–orbit coupling or phonons."], "values": {"band_gap_by_G₀W₀_from_PBE_in_eV": 5.54, "least_direct_gap_by_G₀W₀_from_PBE_in_eV": 5.73, "excess_of_the_least_direct_gap_over_the_band_gap_by_G₀W₀_from_PBE_in_eV": 0.19}, "structure": {"cell": {"a": 3.833, "c": 17.451}, "sites": [["Cd", "3a", 0, 0, 0], ["Cl", "6c", 0, 0, 0.2511]], "relaxed_in": "r²SCAN+rVV10", "starting_structure": "a measured one from the Crystallography Open Database"}, "notes_on_the_results": {"notes": ["Band gap by G₀W₀: 5.54 eV, indirect, from the zone-boundary point k = (0, 0.5, 1) to Γ. The least direct gap is 5.73 eV, at Γ. Here k is in the reciprocal axes of the conventional cell.", "In PBE, G₀W₀'s two edge states lie 3.52 eV apart. With bare exact exchange in place of PBE's exchange and correlation they would lie 11.9 eV apart, so screening takes back 6.4 eV. The quasiparticles' weights Z are 0.77 at the top and 0.83 at the bottom.", "Convergence: 108 k-points, with the screening and the empty bands cut off at 100 eV, give an unconverged 5.33 eV. Extrapolating the mesh, from 32 and 108 points, changes that by 0.00 eV. Extrapolating the basis, by runs with harder PAW files and cutoffs of up to 400 eV on a coarser mesh, and by a remainder that is fitted to higher cutoffs in small cells, changes it by +0.21 eV. The numerical error is about ±0.06 eV, mostly from the basis."], "on_the_method": {"caveats": ["The numerical error is about ±0.06 eV, mostly from the basis."], "uncertainty_of_the_calculation": {"band gap": "0.06 eV"}}}, "run_times": {"this_calculation": ["G₀W₀@PBE quasiparticle energies with their ground state, 6 runs (3 atoms): from 3 s (2×2×2 k-mesh, 185 bands, 100 eV screening cutoff) to 3.2 min (2×2×2 k-mesh, 1,361 bands, 400 eV screening cutoff) on 4 vCPUs (AMD EPYC), summing to 5.6 min.", "r²SCAN+rVV10 single point with band energies (3 atoms, 196 k-points, bands at 14 k-points): 3 s on 4 vCPUs (AMD EPYC).", "r²SCAN single point, 2 runs (3 atoms): 2 s (196 k-points) and 2 s (500 k-points) on 4 vCPUs (AMD EPYC).", "r²SCAN single point with band energies, 2 runs (3 atoms, 196 k-points): 2 s (bands at 98 k-points) and 2 s (bands at 9 k-points) on 4 vCPUs (AMD EPYC).", "r²SCAN+SOC single point with band energies (3 atoms, 196 k-points, with a search for the band edges over many further k-points): 26 s on 4 vCPUs (AMD EPYC).", "Together these used 25 vCPU-minutes."]}}